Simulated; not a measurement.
{"formula": "Cs2Tl2Te2Se", "space_group": "C2/m", "property": "band gap", "method": {"name": "HSE06, without phonons or spin–orbit coupling, but for the values that name the coupling", "program": "dft", "known_error": "In our tests HSE06 closed several narrow gaps, of up to 0.3 eV, and an optical one of 0.75 eV. A zero can also be false where the real crystal has a lower symmetry."}, "notes": ["The calculation keeps the crystal's symmetry, so it could miss a gap that needs orbitals or charges to order, or atoms to pair."], "caution": "The crystal's structure or ground state is in some doubt; see the notes after the results.", "values": {"band_gap_eV": 0.0, "band_gap_with_spin_orbit_eV": 0.0}, "structure": {"cell": {"a": 16.027, "b": 4.799, "c": 9.294, "beta": 123.61}, "sites": [["Cs", "4i", 0.4466, 0, 0.6762], ["Tl", "4i", 0.1923, 0, 0.085], ["Te", "4i", 0.17, 0, 0.7246], ["Se", "2a", 0, 0, 0]], "relaxed_in": "r²SCAN+rVV10", "starting_structure": "a calculated one from the Alexandria database"}, "ground_state": {"method": "r²SCAN+rVV10", "program": "dft", "energy_above_hull_meV_per_atom": 43, "band_gap_eV": 0.0, "band_gap_with_spin_orbit_eV": 0.0, "magnetic_order": "none"}, "notes_on_the_results": {"notes": ["The valence and conduction bands overlap, by at least 0.06 eV.", "When HSE06 is made self-consistent with spin–orbit coupling, any gap is still under 0.05 eV.", "The remaining notes are on the crystal's structure and ground state.", "The ground state's bands, in r²SCAN+rVV10, touch or overlap only slightly, and that functional can close a real gap."]}, "run_times": {"this_property": ["HSE06 single point with band energies (7 atoms, 54 k-points, bands at 6 k-points): 37 s on 16 vCPUs (Intel Xeon).", "HSE06+SOC single point with band energies (7 atoms, 54 k-points, bands at 5 k-points): 2.4 min on 32 vCPUs (Intel Xeon).", "Together these used 87 vCPU-minutes."]}}